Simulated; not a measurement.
{"formula": "Pd4Ag7Au", "space_group": "P-1", "property": "electric field gradients and quadrupole couplings", "method": {"name": "r²SCAN", "program": "dft", "known_error": "These runs use's own PAW data, which differ from the ground state's."}, "notes": ["The gradients are for atoms at rest. Vzz is the tensor's principal value of largest size. A coupling is the size of eQVzz/h, for the isotope's tabulated quadrupole moment Q (Stone, IAEA, INDC(NDS)-0833, 2021). A site's number counts its element's sites in the structure's order.", "Spin–orbit coupling is left out, which can move the gradients at and beside Au. In our tests it moved some heavy elements' by next to nothing, and Bi's in Bi₂Se₃ by over half."], "caution": "Some of these results are doubtful; see the notes after them.", "structure": {"cell": {"a": 4.928, "b": 5.728, "c": 7.508, "alpha": 79.35, "beta": 71.29, "gamma": 90.01}, "sites": [["Pd", "2i", -0.0003, 0.3338, 0.6683], ["Pd", "2i", 0.5002, 0.9158, 0.3343], ["Ag", "1a", 0, 0, 0], ["Ag", "2i", 0.0037, 0.8357, 0.6625], ["Ag", "2i", 0.495, 0.4163, 0.3369], ["Ag", "2i", 0.4977, 0.7521, 0.0015], ["Au", "1c", 0, 0.5, 0]], "relaxed_in": "r²SCAN", "starting_structure": "a calculated one from the Alexandria database"}, "values": {"sites": {"Pd1": {"Vzz_1e21_V_per_m2": null}, "Pd2": {"Vzz_1e21_V_per_m2": null}, "Ag1": {"Vzz_1e21_V_per_m2": -2.89, "asymmetry": 0.76}, "Ag2": {"Vzz_1e21_V_per_m2": -1.3, "asymmetry": 0.54}, "Ag3": {"Vzz_1e21_V_per_m2": 1.98, "asymmetry": 0.47}, "Ag4": {"Vzz_1e21_V_per_m2": 1.47, "asymmetry": 0.28}, "Au": {"Vzz_1e21_V_per_m2": -7.98, "asymmetry": 0.06, "Vzz_axis": "towards a neighbouring Pd", "isotope": "197Au", "quadrupole_coupling_size_MHz": 105, "highest_NQR_line_MHz": 52.8}}}, "ground_state": {"method": "r²SCAN", "program": "dft", "energy_above_hull_meV_per_atom": 9, "magnetic_order": "none"}, "notes_on_the_results": {"notes": ["In 10²¹ V/m², Vzz comes out as −0.99 (asymmetry 0.34) at Pd1 and +1.08 (asymmetry 0.84) at Pd2. That isn't given as a value, since it changes much with the k-points.", "At Au, a coarser mesh of k-points changes the gradient by 8%.", "By Löwdin's projections in the DFT code, Au's d orbitals hold 9.79 electrons, and dxy + dx²−y² − (dxz + dyz)/2 − dz² is +0.01, with z along the axis of Vzz. These counts move charge from anions to cations, so they compare only between sites with like neighbours, and to about 0.03 electron. A positive imbalance makes Vzz more positive, but uneven p orbitals, which aren't counted, often outweigh it.", "The gradient at Au is less sure than the known error says. Those of linear gold(I) were 11 to 38% too small, and those of square-planar gold(III) up to 1.9 mm/s off, most of all where the measured one is near zero.", "At Ag1, Ag2, Ag3 and Ag4, a coarser mesh of k-points may change the gradient by up to a quarter, or by 0.04 × 10²¹ V/m² where it is small.", "Where the asymmetry is near 1, Vzz's sign and axis say little."]}, "run_times": {"this_property": ["r²SCAN single point with electric field gradients (12 atoms, 1,056 k-points): 1.7 min on 16 vCPUs (Intel Xeon).", "r²SCAN single point with electric field gradients on a coarser k-mesh as a check (12 atoms, 480 k-points): 44 s on 16 vCPUs (Intel Xeon).", "r²SCAN single point (12 atoms, 480 k-points): 43 s on 16 vCPUs (AMD EPYC).", "Together these used 50 vCPU-minutes."]}}